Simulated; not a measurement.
{"formula": "Y2Mn5Co12", "space_group": "R-3m", "property": "electric field gradients and quadrupole couplings", "method": {"name": "r²SCAN", "program": "dft", "known_error": "In our tests on 74 crystals, none a known magnet or with a U, 83 quadrupole couplings lay typically 10% from the measured ones, but small ones can be far off, and in four salts with nearly degenerate d orbitals Fe's Mössbauer splittings were mostly 1.6 to 3 times too large."}, "notes": ["The gradients are for atoms at rest. Vzz is the tensor's principal value of largest size. A coupling is the size of eQVzz/h, for the isotope's tabulated quadrupole moment Q (Stone, IAEA, INDC(NDS)-0833, 2021). A site's number counts its element's sites in the structure's order.", "The gradients are those of the magnetic state, whose order, uneven filling of the orbitals or slight distortion can give a site a gradient or an asymmetry that the structure's symmetry forbids. Where it makes a site's atoms differ, the largest is given. An NQR line leaves out the hyperfine field of that order, which would split it.", "The remaining notes are on the crystal's structure and ground state.", "r²SCAN puts the magnetic metals Cr, Fe and Co too low in energy beside many of their compounds, so one that has been made can seem unstable, most of all where that element is among its competing phases.", "r²SCAN can give a metal moments that are too large, or that the real one lacks, and can choose the wrong order."], "caution": "Some of these results are doubtful; see the notes after them.", "structure": {"cell": {"a": 8.464, "c": 12.39}, "sites": [["Y", "6c", 0, 0, 0.3419], ["Mn", "6c", 0, 0, 0.1001], ["Mn", "9d", 0.5, 0, 0.5], ["Co", "18f", 0.2879, 0, 0], ["Co", "18h", 0.1696, 0.8304, 0.1723]], "relaxed_in": "r²SCAN", "starting_structure": "a calculated one from the Materials Project"}, "values": {"sites": {"Y": {"Vzz_1e21_V_per_m2": 1.82, "asymmetry": 0.0}, "Mn1": {"Vzz_1e21_V_per_m2": 3.66, "asymmetry": 0.0, "isotope": "55Mn", "quadrupole_coupling_size_MHz": 29.2, "highest_NQR_line_MHz": 8.76}, "Mn2": {"Vzz_1e21_V_per_m2": 4.38, "asymmetry": 0.22, "isotope": "55Mn", "quadrupole_coupling_size_MHz": 35.0, "highest_NQR_line_MHz": 10.4}, "Co1": {"Vzz_1e21_V_per_m2": -6.36, "asymmetry": 0.36, "Vzz_axis": "at 12° to its shortest bond (to Mn)", "isotope": "59Co", "quadrupole_coupling_size_MHz": 64.6, "highest_NQR_line_MHz": 13.7}, "Co2": {"Vzz_1e21_V_per_m2": -5.58, "asymmetry": 0.38, "Vzz_axis": "at right angles to c", "isotope": "59Co", "quadrupole_coupling_size_MHz": 56.6, "highest_NQR_line_MHz": 12.0}}}, "ground_state": {"method": "r²SCAN", "program": "dft", "energy_above_hull_meV_per_atom": 110, "magnetic_order": "ferromagnetic"}, "notes_on_the_results": {"notes": ["By Löwdin's projections, Co1's d orbitals hold 7.77 electrons, and dxy + dx²−y² − (dxz + dyz)/2 − dz² is −0.14, with z along the axis of Vzz; Co2's d orbitals hold 7.76 electrons, and dxy + dx²−y² − (dxz + dyz)/2 − dz² is −0.06, with z along the axis of Vzz. These counts move charge from anions to cations, so they compare only between sites with like neighbours, and to about 0.03 electron. A positive imbalance makes Vzz more positive, but uneven p orbitals, which aren't counted, often outweigh it.", "At Y, Mn1 and Mn2, a coarser mesh of k-points may change the gradient by up to a quarter, or by 0.04 × 10²¹ V/m² where it is small."]}, "run_times": {"this_property": ["r²SCAN single point with electric field gradients, 2 runs (19 atoms, spin-polarised): 57 s (400 k-points) and 1.9 min (864 k-points) on 16 vCPUs (AMD EPYC).", "r²SCAN single point (19 atoms, 400 k-points, spin-polarised): 75 s on 16 vCPUs (AMD EPYC).", "Together these used 65 vCPU-minutes."]}}